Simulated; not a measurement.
{"formula": "Mg4RuPtGe2", "space_group": "P-6m2", "property": "relaxed structure and formation energy", "method": {"name": "r²SCAN", "program": "dft", "known_error": "On alloys and other crystals with few anions or none in our tests, it missed measured formation enthalpies by 0.05 eV per atom and volumes by 1.5% on average. Its competing phases and elements may have used any of our builds. Put on one zero, their energies agreed within 0.13 meV per atom in nine of ten, but about one magnetic run in fifty ended in another state."}, "notes": ["A learned potential took the relaxation's first steps, and DFT finished it. No distortion of lower symmetry was looked for, except any that an order of spins or orbitals brings, so the crystal may be unstable against one.", "The values with spin–orbit coupling rest on a further run, with no atom moved. All the others leave it out.", "The hull is built from a list of measured and predicted phases of these elements, in the same method. Most of those were relaxed by a learned potential and then loosely by DFT, which in a few left the potential's cell as it was.", "In our tests the cohesive energies of 22 transition metals missed by 0.4 eV per atom on average, and a compound carries its elements' errors in proportion.", "The states at the Fermi level are averaged over about 0.1 eV.", "A label such as Mg1 counts that element's sites, in the structure's order.", "Our list of phases has no other structure of this formula, so none was compared."], "structure": {"cell": {"a": 4.291, "c": 8.813}, "sites": [["Mg", "2g", 0, 0, 0.3302], ["Mg", "2h", "1/3", "2/3", 0.1648], ["Ru", "1a", 0, 0, 0], ["Pt", "1d", "1/3", "2/3", 0.5], ["Ge", "1e", "2/3", "1/3", 0], ["Ge", "1f", "2/3", "1/3", 0.5]], "relaxed_in": "r²SCAN", "before_relaxation": {"source": "a calculated one from the Open Quantum Materials Database", "space_group": "P-6m2", "cell": {"a": 4.332, "c": 8.8}, "sites": [["Mg", "2g", 0, 0, 0.3282], ["Mg", "2h", "1/3", "2/3", 0.1659], ["Ru", "1a", 0, 0, 0], ["Pt", "1d", "1/3", "2/3", 0.5], ["Ge", "1e", "2/3", "1/3", 0], ["Ge", "1f", "2/3", "1/3", 0.5]]}}, "values": {"formation_energy_eV_per_atom": -0.458, "energy_above_hull_meV_per_atom": 44, "cohesive_energy_eV_per_atom": 3.78, "band_gap_eV": 0.0, "states_at_fermi_level_per_eV_per_atom": 0.21, "unenhanced_sommerfeld_coefficient_mJ_per_K2_per_mol_of_atoms": 0.49, "density_g_per_cm3": 6.36, "volume_Å3_per_atom": 17.57, "magnetic_order": "none", "formation_energy_with_spin_orbit_eV_per_atom": -0.455, "band_gap_with_spin_orbit_eV": 0.0, "states_at_fermi_level_with_spin_orbit_per_eV_per_atom": 0.21, "dimensions_of_bonding": 3, "is_polar": false, "nearest_neighbours_Å": {"Pt–Ge": 2.48, "Ru–Ge": 2.48, "Mg–Ge": 2.87, "Mg–Mg": 2.87}, "neighbours": {"Mg1": "4 Mg (3 at 2.87 and 1 at 2.99 Å), 3 Pt at 2.89 Å, 3 Ge at 2.89 Å and 1 Ru at 2.91 Å", "Mg2": "3 Ge at 2.87 Å, 3 Ru at 2.87 Å, 4 Mg (3 at 2.87 and 1 at 2.90 Å) and 1 Pt at 2.95 Å", "Ru": "3 Ge at 2.48 Å and 8 Mg (6 at 2.87 and 2 at 2.91 Å)", "Pt": "3 Ge at 2.48 Å and 8 Mg (6 at 2.89 and 2 at 2.95 Å)", "Ge1": "3 Ru at 2.48 Å and 6 Mg at 2.87 Å", "Ge2": "3 Pt at 2.48 Å and 6 Mg at 2.89 Å"}, "lowest_mixture_of_other_formulas": [{"formula": "Mg2Ge", "space_group": "Fm-3m", "share_of_atoms": 0.328, "formation_energy_eV_per_atom": -0.351, "structure_is_from": "the Materials Project"}, {"formula": "Mg3Pt2", "space_group": "C2/c", "share_of_atoms": 0.312, "formation_energy_eV_per_atom": -0.82, "structure_is_from": "our own calculations"}, {"formula": "MgRuGe", "space_group": "P4/nmm", "share_of_atoms": 0.281, "formation_energy_eV_per_atom": -0.371, "structure_is_from": "OQMD"}, {"formula": "Ru2Ge3", "space_group": "Pbcn", "share_of_atoms": 0.078, "formation_energy_eV_per_atom": -0.326, "structure_is_from": "the Materials Project"}], "energy_above_that_mixture_meV_per_atom": 44}, "notes_on_the_results": {"notes": ["The formation energy is relative to hcp Mg, hcp Ru, fcc Pt and diamond Ge.", "No lower state came from starting with parallel or opposed spins."]}, "run_times": {"relaxation_and_ground_state": ["The learned potential PET-MAD, first guess at the structure, which DFT may not use (8 atoms): 16 s on 4 vCPUs (AMD EPYC).", "r²SCAN single point, 6 runs: from 9 s (8 atoms, 256 k-points, light settings) to 31 s (16 atoms, 128 k-points, spin-polarised, light settings) on 4 vCPUs (AMD EPYC), summing to 1.8 min.", "r²SCAN single point, 2 runs (16 atoms, 128 k-points, spin-polarised, light settings): 18 to 23 s each on 16 vCPUs (AMD EPYC).", "r²SCAN relaxation (8 atoms, 405 k-points, 6 steps): 23 s on 4 vCPUs (AMD EPYC).", "r²SCAN relaxation (8 atoms, 864 k-points, 5 steps): 14 s on 16 vCPUs (AMD EPYC).", "r²SCAN single point with band energies (8 atoms, 405 k-points, bands at 147 k-points): 26 s on 4 vCPUs (AMD EPYC).", "r²SCAN single point with density of states (8 atoms, 196 k-points, 1,568-point k-mesh for the density of states): 23 s on 4 vCPUs (AMD EPYC).", "r²SCAN+SOC single point with density of states (8 atoms, 196 k-points, 1,568-point k-mesh for the density of states): 18 s on 16 vCPUs (AMD EPYC).", "Together these used 32 vCPU-minutes."]}}